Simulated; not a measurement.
{"formula": "NbC", "space_group": "Fm-3m", "property": "sound speeds, the Debye temperature, and rough estimates of the thermal conductivity", "method": {"name": "Christoffel's equation for sound, starting from the crystal as relaxed in r²SCAN", "program": "dft", "run_in": "r²SCAN", "by_quantity": ["Debye temperature, longitudinal speed of sound, transverse speed of sound: r²SCAN, from the elastic constants"], "in_general": "The elastic constants, from strained cells in the ground state's own method, give the speeds and the Debye temperature. Cahill's model gives the conductivity of a glass, and Slack's formula a rough one for the crystal, with no scattering calculated and the anharmonicity guessed from Poisson's ratio. In our test on 51 measured crystals, with r²SCAN's elastic constants, Slack's was typically off by a factor of 2.6, either way. The ground state's own program gives the stresses. Our own scripts fit the elastic constants to them, and apply the published formulas."}, "structure": {"cell": {"a": 4.482}, "sites": [["Nb", "4a", 0, 0, 0], ["C", "4b", 0.5, 0.5, 0.5]], "relaxed_in": "r²SCAN", "starting_structure": "a measured one from the Crystallography Open Database"}, "values": {"longitudinal_sound_speed_of_a_polycrystal_in_km/s": 8.8, "shear_sound_speed_of_a_polycrystal_in_km/s": 5.27, "Debye_mean_of_the_sound_speeds_in_km/s": 5.8, "highest_sound_speed_in_any_direction_in_km/s": 9.36, "lowest_sound_speed_in_any_direction_in_km/s": 4.85, "acoustic_impedance_of_a_polycrystal_in_MRayl": 68.1, "Debye_temperature_from_the_elastic_constants_in_K": 771, "least_lattice_thermal_conductivity_at_300_K_by_Cahill's_model_in_W/(m_K)": 1.52, "lattice_thermal_conductivity_at_300_K_by_Slack's_formula_in_W/(m_K)": null}, "notes_on_the_results": {"notes": ["Sound, from the elastic constants by the DFT code's r²SCAN: in a polycrystal 8.80 km/s lengthwise and 5.27 in shear, from a bulk modulus of 313 GPa, a shear modulus of 215 GPa and a density of 7.74 g/cm³. Its acoustic impedance is 68.1 MRayl.", "The three waves' speeds in km/s are 9.36, 4.85 and 4.85 along a. Over all directions they range from 4.85 to 9.36.", "Debye temperature: 771 K, from a mean speed of 5.80 km/s, which is over the single crystal's directions and weights the slowest waves most.", "Cahill's model gives 1.52 W/(m K) at 300 K for the conductivity that its lattice would have as a glass, which is roughly the least that it could have.", "In r²SCAN it is a metal, whose electrons carry and scatter heat, so Slack's estimate is left out."]}, "run_times": {"this_calculation": ["r²SCAN relaxation in a fixed cell for the elastic constants, 2 runs (2 atoms, 26×26×26 k-mesh, 1 step): 22 to 37 s each on 4 vCPUs (Intel Xeon 6975P-C)."]}}